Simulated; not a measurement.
{"formula": "In2SeS", "space_group": "R3m", "property": "Seebeck coefficient against doping and temperature", "of": {"carriers": "electrons"}, "method": {"name": "Boltzmann equation at a constant relaxation time, on r²SCAN's bands with spin–orbit coupling and without rVV10", "program": "The DFT code and BoltzTraP2 26.3.1", "known_error": "In our tests on 18 doped crystals with gaps under 1 eV in r²SCAN, it missed 76 measured coefficients by 24 μV/K in the median, and nine in ten by under 100."}, "notes": ["BoltzTraP2 interpolated the bands from 605 k-points that symmetry leaves distinct, and misses further points near the edges by about 1 meV.", "The undoped values hang on the gap, and the coefficient above all on the assumption that electrons and holes have the same relaxation time.", "Each mass is that of one parabolic band with as many electrons and the same conductivity or Seebeck coefficient. Those are of the electrons alone, and count the undoped crystal's own among them.", "The values without an axis are for grains of all orientations side by side.", "While one sign of carrier conducts, the coefficient depends on how the relaxation time changes with energy, and not on its length. The second set of values has scattering in proportion to the density of states, which in doped crystals missed measurements by more, nearly always falling short, and sometimes had the wrong sign.", "Doping only moves the Fermi level in the static crystal's bands, which is crude at 10²¹ per cm³. Phonon drag and polarons are left out, and whether the crystal can be so doped or so heated isn't calculated."], "caution": "Some of these results are doubtful; see the notes after them.", "values": {"net_doping_per_cm3": [1e+18, 1e+19, 1e+20, 1e+21], "seebeck_coefficient_microvolt_per_K": {"300 K": [-430, -254, -114, -51], "600 K": [-79, -269, -208, -92], "900 K": [-65, -120, -248, -123]}, "seebeck_coefficient_with_scattering_by_density_of_states_microvolt_per_K": {"300 K": [-368, -186, -49, -15], "600 K": [-99, -207, -112, -36], "900 K": [-31, -68, -144, -57]}, "seebeck_coefficient_by_axis_microvolt_per_K": {"a": {"300 K": [-445, -258, -114, -50], "600 K": [-307, -341, -207, -91], "900 K": [-237, -265, -262, -123]}, "c": {"300 K": [-394, -246, -116, -53], "600 K": [145, -134, -213, -94], "900 K": [105, 52, -217, -124]}}, "conductivity_over_relaxation_time_1e18_per_ohm_m_s": {"300 K": [0.098, 0.94, 8.7, 77], "600 K": [0.75, 1.1, 8.4, 75], "900 K": [3.2, 3.4, 8.5, 71]}, "conductivity_over_relaxation_time_by_axis_1e18_per_ohm_m_s": {"a": {"300 K": [0.1, 1.0, 9.5, 80], "600 K": [0.56, 1.1, 9.0, 78], "900 K": [2.4, 2.7, 8.9, 74]}, "c": {"300 K": [0.089, 0.82, 7.0, 71], "600 K": [1.1, 1.2, 7.2, 69], "900 K": [4.9, 4.6, 7.9, 65]}}, "undoped_seebeck_coefficient_microvolt_per_K": {"300 K": -21, "600 K": -41, "900 K": -58}, "undoped_seebeck_coefficient_with_scattering_by_density_of_states_microvolt_per_K": {"300 K": -196, "600 K": -72, "900 K": -26}, "undoped_seebeck_coefficient_by_axis_microvolt_per_K": {"a": {"300 K": -452, "600 K": -290, "900 K": -233}, "c": {"300 K": 311, "600 K": 177, "900 K": 110}}, "undoped_conductivity_over_relaxation_time_1e18_per_ohm_m_s": {"300 K": 0.02, "600 K": 0.73, "900 K": 3.2}, "undoped_conductivity_over_relaxation_time_by_axis_1e18_per_ohm_m_s": {"a": {"300 K": 0.013, "600 K": 0.52, "900 K": 2.4}, "c": {"300 K": 0.034, "600 K": 1.2, "900 K": 4.9}}, "undoped_carriers_of_each_sign_per_cm3": {"300 K": 1.1e+17, "600 K": 4.6e+18, "900 K": 2.2e+19}, "fermi_level_above_the_conduction_band_bottom_eV": {"300 K": [-0.07, 0.0, 0.1, 0.31], "600 K": [-0.11, -0.07, 0.07, 0.3], "900 K": [-0.12, -0.1, 0.01, 0.27]}, "conductivity_mass_in_electron_masses": {"300 K": [0.3, 0.3, 0.33, 0.36], "600 K": [0.32, 0.32, 0.34, 0.38], "900 K": [0.35, 0.35, 0.36, 0.4]}, "seebeck_mass_in_electron_masses": {"300 K": [0.69, 0.7, 0.91, 1.7], "600 K": [0.97, 0.98, 1.1, 1.6], "900 K": [1.2, 1.2, 1.3, 1.6]}, "highest_power_factor_over_relaxation_time_1e10_W_per_m_K2_s": {"300 K": 20, "600 K": 64, "900 K": 110}, "doping_at_that_power_factor_per_cm3": {"300 K": 1e+21, "600 K": 9e+20, "900 K": 9e+20}, "seebeck_coefficient_at_that_power_factor_microvolt_per_K": {"300 K": -51, "600 K": -99, "900 K": -130}, "with_a_coefficient_of_at_least_100_microvolt_per_K": {"highest_power_factor_over_relaxation_time_1e10_W_per_m_K2_s": {"300 K": 13, "600 K": 64}, "doping_at_that_power_factor_per_cm3": {"300 K": 1e+20, "600 K": 8e+20}, "seebeck_coefficient_at_that_power_factor_microvolt_per_K": {"300 K": -101, "600 K": -101}}, "gap_of_these_bands_eV": 0.27}, "structure": {"cell": {"a": 3.886, "c": 22.753}, "sites": [["In", "3a", 0, 0, 0], ["In", "3a", 0, 0, 0.1685], ["Se", "3a", 0, 0, 0.5751], ["S", "3a", 0, 0, 0.7754]], "relaxed_in": "r²SCAN+rVV10", "starting_structure": "a calculated one from the Alexandria database"}, "ground_state": {"method": "r²SCAN+rVV10", "program": "dft", "energy_above_hull_meV_per_atom": 105, "magnetic_order": "none"}, "notes_on_the_results": {"notes": ["The undoped crystal's own electrons and holes change the coefficient by 10 μV/K or more up to 10¹⁸ per cm³ at 300 K, up to 10¹⁹ at 600 K and up to 10²⁰ at 900 K, and the second set's often at heavier doping and lower temperature too. Those values hang on the gap, and on giving electrons and holes the same relaxation time. r²SCAN usually makes a gap too narrow. HSE06 gives these bands a gap of 0.49 eV.", "The bands have a gap of 0.27 eV, against a gap of 0.39 eV without spin–orbit coupling.", "Within 0.3 eV of their bottom, the conduction bands have minima at a point near k = (0.31, 0.31, 1.5) (6 valleys, with one spin), at the zone-boundary point k = (0, 0.5, 1) (3 valleys, 0.11 eV higher), at a point near k = (0.31, 0.31, 1.5) (6 valleys, with one spin, 0.16 eV higher) and at a point near k = (0.37, 0, 0.15) (6 valleys, with one spin, 0.21 eV higher). Here k is in the reciprocal axes of the conventional cell. Valleys with a barrier of under 15 meV between them count as one. Where the coupling parts the spins, a valley that is named for a point may lie beside it.", "The highest power factor is sought among the dopings of 10¹⁷ to 10²¹ per cm³ that give the coefficient the carriers' own sign, and leave the Fermi level within 0.5 eV of the gap. At 300 K it is still rising at one of those limits. At 300 and 600 K its coefficient is under 100 μV/K in size, so the carriers' own conduction of heat would leave a poor thermoelectric.", "The remaining notes are on the crystal's structure and ground state.", "In r²SCAN+rVV10, a gap as narrow as this crystal's is often half the real one, or less."]}, "run_times": {"this_property": ["r²SCAN single point, 2 runs (4 atoms): 2 s (100 k-points) and 4 s (400 k-points) on 4 vCPUs (Intel Xeon).", "r²SCAN single point with band energies, 3 runs (4 atoms, 256 k-points): from 6 s (bands at 38 k-points) to 10 s (bands at 151 k-points) on 4 vCPUs (Intel Xeon), summing to 23 s.", "r²SCAN+SOC single point with band energies (4 atoms, 242 k-points, bands at 50 k-points): 35 s on 4 vCPUs (Intel Xeon).", "r²SCAN+SOC single point with band energies, 3 runs (4 atoms, 242 k-points): from 15 s (bands at 123 k-points) to 30 s (bands at 259 k-points) on 16 vCPUs (Intel Xeon), summing to 67 s.", "BoltzTraP2, band interpolation and Boltzmann transport (4 atoms, 8 bands, 605 irreducible k-points): 49 s on 4 vCPUs (AMD EPYC).", "BoltzTraP2, band interpolation and search for valleys (4 atoms, 8 bands, 605 irreducible k-points): 45 s on 4 vCPUs (AMD EPYC).", "Together these used 28 vCPU-minutes."]}}